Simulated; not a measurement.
{"formula": "EuHPO4", "space_group": "P2_1/c", "property": "magnetic ordering temperature, exchange couplings and magnons", "method": {"name": "r²SCAN+U (U = 5.4 eV on Eu) linear response, with a classical Monte Carlo", "program": "The DFT code and UppASD 6.0.2", "known_error": "It gave 0.5 to 2.9 times the measured one, and came within a quarter for none."}, "notes": ["These values belong to the calculated collinear order, which may well not be the real one, and another order would have others.", "The spins are turned slightly, with all the electrons free to relax, and the energy is mapped on E = −Σ J e·e over pairs of unit vectors, so a positive J favours parallel spins.", "The Curie–Weiss temperature is much rougher than an ordering temperature, and can have the wrong sign where couplings compete.", "A coupling's neighbours are the number of such pairs that an atom of its first site has, on average.", "With the same couplings, quantum spins S would have mean-field and Curie–Weiss temperatures (S + 1)/S times as large as these classical ones.", "The model leaves out the spins' dipolar energy, which matters where they order at a few kelvin.", "With a U the couplings and magnons may still be too strong. Classical spins order too low, which can hide that in the temperature.", "The remaining notes are on the crystal's structure and ground state.", "r²SCAN can make the volume of a compound of divalent Eu 5% too small.", "r²SCAN puts europium's filled 4f states too high, so the real gap may be much wider than r²SCAN's.", "r²SCAN can choose the wrong magnetic order, or give one to a crystal that really has none."], "caution": "The crystal's structure or ground state is in some doubt; see the notes after the results.", "structure": {"cell": {"a": 7.153, "b": 6.929, "c": 7.018, "beta": 103.6}, "sites": [["Eu", "4e", 0.1539, 0.1371, 0.1756], ["H", "4e", 0.4675, 0.7076, 0.8748], ["P", "4e", 0.2576, 0.596, 0.1881], ["O", "4e", 0.1122, 0.741, 0.633], ["O", "4e", 0.2027, 0.0324, 0.8431], ["O", "4e", 0.2876, 0.0248, 0.5172], ["O", "4e", 0.4659, 0.6918, 0.2774]], "relaxed_in": "r²SCAN", "starting_structure": "a calculated one from the Open Quantum Materials Database"}, "values": {"curie_temperature_K": 3.4, "mean_field_temperature_K": 11, "curie_weiss_temperature_K": 11, "model_keeps_the_order": true, "magnon_bandwidth_meV": 1.5, "spin_wave_stiffness_meV_Å2": 0.8, "exchange_stiffness_pJ_per_m": 0.03, "mean_spins_with_what_they_induce_μB": {"Eu": 7.0}, "chief_couplings": [{"pair": "Eu–Eu", "distance_Å": 3.46, "neighbours": 1, "J_meV": 2.14}, {"pair": "Eu–Eu", "distance_Å": 3.84, "neighbours": 2, "J_meV": 0.2}, {"pair": "Eu–Eu", "distance_Å": 4.36, "neighbours": 2, "J_meV": 0.11}, {"pair": "Eu–Eu", "distance_Å": 5.93, "neighbours": 2, "J_meV": 0.01}]}, "ground_state": {"method": "r²SCAN", "program": "dft", "energy_above_hull_meV_per_atom": 36, "magnetic_order": "ferromagnetic", "kind_of_order_is_decided_in_this_method": false}, "notes_on_the_results": {"notes": ["Europium's couplings are weak, so they can be sensitive to the PAW data, to the U, and to the orbitals on which that acts, which here are orthogonalised pseudo-atomic ones.", "In this calculation it is an insulator.", "All of one atom's couplings add up to: Eu +2.87 meV. The model fades them out between 7 and 14 Å, and each sum is of the faded ones, though the chief couplings are given whole.", "In the model this order is stable against every small turn, so no spiral, canting or other order lies lower.", "The magnons are from linear spin-wave theory without anisotropy. Their stiffness is the geometric mean of three principal values that run from 0.33 to 1.3 meV Å².", "The response is on a k-mesh of 64 points, with a smearing of 0.05 eV.", "The remaining notes are on the crystal's structure and ground state.", "Another structure of this formula, one built by analogy with a form of CaHPO₄, in space group P1, lies 16 meV per atom below the crystal.", "Going by its formulas, the lowest mixture of competing phases holds more trivalent Eu than the crystal does. r²SCAN binds that ion too weakly, and so puts the crystal too low against that mixture.", "The magnetic order is undecided, since the lowest states are too close to rank with confidence.", "The gap depends on the order: in r²SCAN and on the same k-points, another state, with opposed spins and no net moment, has a gap that is 0.11 eV wider."]}, "run_times": {"this_property": ["r²SCAN+U single point (28 atoms, 40 k-points, spin-polarised, light settings): 8 s on 16 vCPUs (Intel Xeon).", "r²SCAN+U single point with exchange couplings (28 atoms, 64 k-points, spin-polarised): 7.2 min on 8 vCPUs (Intel Xeon).", "UppASD, classical Heisenberg Monte Carlo temperature scan with the model's ground state and spin waves (4 spins and 260 couplings per cell, supercells of some thousands of spins): 1.7 min on 2 vCPUs (AMD EPYC).", "Together these used 63 vCPU-minutes."]}}